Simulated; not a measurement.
{"material": "amorphous B₅₆La₃₇Si₇ oxynitride with 30% N", "nominal_atomic_percent": {"B": 23.99, "La": 15.85, "N": 17.15, "O": 40.02, "Si": 3.0}, "how_its_cells_were_made": "The learned potential PET-MAD-S 1.6 cooled 6 melts of about 98 atoms (starting temperature 3700 to 4400 K) at 100 to 120 K/ps, with its pressure corrected to DFT's, to 45% of their starting temperature, and then to 300 K in a few ps. VASP, in r²SCAN+rVV10 without spin, then relaxed each glass's atoms and volume at 0 K. Springs kept the hot anions from pairing. So fast a quench leaves more disorder than a real glass has, and the composition may really crystallise or unmix.", "caution": "Some of these results are doubtful; see the notes after them.", "cells": 6, "density": {"method": "The volume that VASP's r²SCAN+rVV10 gave after the learned potential's quench.", "known_error": "It was 4% from the measured density (root mean square) in 45 oxide glasses and dense films.", "g_per_cm3": 4.38}, "thermal_conductivity": {"method": "Calculated by the harmonic theory of Allen and Feldman, in r²SCAN+rVV10 without spin, by our plane-wave PAW DFT code. That relaxed each cell's atoms again at its volume, to 0.003 eV/Å, and found its force constants by perturbation theory, at 500 eV and Γ. They were interpolated to 4×4×4 wavevectors, with the long-ranged forces of the Born charges. A mode's diffusivity sums its couplings to the others by the heat flux, and we gave that sum's delta function a Gaussian's standard deviation of 1.3 to 1.5 meV, which is four spacings of the lower half of the modes. The modes have Bose–Einstein statistics, and the structure is frozen at every temperature. Anharmonicity, the long free paths of sound waves, any electrons' heat and a film's interfaces are left out.", "known_error": "It usually reads low, and it failed its check on films. For about 55 bulk oxide glasses at room temperature, it gave a median 0.8 of the measured value, and 0.65 to 1.1 for eight in ten. About a quarter of those were measured as diffusivities, which we multiplied by our own heat capacities. For 19 oxide and nitride films the median was 0.8 too, but that range was 0.5 to 1.6, and it predicted the changes between one laboratory's films no better than assuming none. In–Zn and In–Ga–Zn oxides read 0.45 to 0.75, and no oxide of Hf or Zr could be checked. Other temperatures are nearly unchecked, and the cold values can be much lower still, as Si₃N₄'s was at 100 K.", "numerical_tests": "In tests on three to fourteen oxide cells each, other k-points, a higher cutoff or HSE06 moved the value at 300 K by under 2%. Twice the atoms moved Al₂O₃'s by 2%, and SiO₂'s by −1 ± 8%. VASP's force constants, with our own sum, agreed within 3% in two cells.", "cautions": ["Some of these results are doubtful; see the notes after them."], "at_300_k_w_per_m_k": 0.544, "its_standard_error_over_the_cells": 0.01, "by_cell_at_300_k_w_per_m_k": {"1": 0.532, "2": 0.497, "3": 0.548, "4": 0.586, "5": 0.527, "6": 0.573}, "thermal_diffusivity_at_300_k_mm2_per_s": 0.273, "by_temperature_w_per_m_k": {"100 K": 0.335, "150 K": 0.423, "200 K": 0.478, "250 K": 0.516, "300 K": 0.544, "400 K": 0.583, "500 K": 0.609, "600 K": 0.627}, "notes_on_the_results": {"cautions": ["In cells 1, 4, 5 and 6, some interpolated modes away from Γ are imaginary, and are left out."]}}, "minimum_thermal_conductivity": {"method": "Cahill and Pohl's formula, for comparison, with the speeds of sound from Voigt's averages of VASP's r²SCAN+rVV10 elastic constants. For those a learned potential proposed how the ions follow a strain.", "known_error": "For about 75 oxides and nitrides, the value at 300 K was a median 1.0 times the measured one, and 0.7 to 1.6 for eight in ten. Such cells' Young's moduli average about a fifth under the measured ones, so the speeds are probably a tenth low.", "longitudinal_and_transverse_speeds_km_per_s": [4.96, 2.41], "at_300_k_w_per_m_k": 0.88, "at_high_temperature_w_per_m_k": 0.98}, "thermodynamics": {"method": "Our harmonic sums over the same r²SCAN+rVV10 modes of our DFT code, at constant volume.", "known_error": "They weren't checked against measurements. They leave out anharmonicity, expansion, the glass transition and the configurational entropy.", "heat_capacity_j_per_g_k": {"100 K": 0.204, "150 K": 0.288, "200 K": 0.354, "250 K": 0.409, "300 K": 0.455, "400 K": 0.525, "500 K": 0.574, "600 K": 0.609}, "vibrational_entropy_at_300_k_j_per_k_and_mole_of_atoms": 17.4, "zero_point_energy_mev_per_atom": 99.7}, "vibrations": {"method": "Our sums over the same harmonic r²SCAN+rVV10 modes and Allen–Feldman diffusivities of our DFT code, with the cells pooled. A participation ratio is 1 where all atoms share a mode's energy equally.", "known_error": "They weren't checked against measurements. In four cells of various glasses, VASP's wavenumbers agreed within about 5 cm⁻¹ (root mean square). So small a cell describes the lowest band poorly, and overstates a localised mode's participation ratio.", "columns": ["per cent of the modes", "their mean diffusivity in mm²/s", "per cent of the conductivity at 300 K", "their mean participation ratio at Γ", "per cent of the infrared intensity at Γ, by the Born charges of every cell"], "by_wavenumber_per_cm": {"0 to 100": [9.7, 0.541, 30.6, 0.18, 0.9], "100 to 200": [16.9, 0.322, 30.6, 0.31, 6.5], "200 to 300": [13.6, 0.253, 17.9, 0.33, 8.3], "300 to 400": [8.2, 0.236, 9.1, 0.26, 3.5], "400 to 500": [7.0, 0.166, 4.7, 0.23, 3.4], "500 to 600": [7.2, 0.114, 2.8, 0.2, 3.7], "600 to 700": [6.7, 0.08, 1.5, 0.17, 2.8], "700 to 800": [6.6, 0.07, 1.0, 0.14, 3.4], "800 to 900": [3.4, 0.055, 0.3, 0.14, 3.2], "900 to 1000": [3.8, 0.058, 0.3, 0.11, 5.6], "1000 to 1100": [3.0, 0.079, 0.2, 0.09, 6.5], "1100 to 1200": [3.6, 0.106, 0.3, 0.1, 11.7], "1200 to 1300": [4.2, 0.142, 0.3, 0.11, 15.1], "1300 to 1400": [3.5, 0.183, 0.2, 0.09, 13.6], "1400 to 1500": [1.6, 0.119, 0.1, 0.06, 4.7], "1500 to 1600": [0.1, 0.038, 0.0, 0.03, 0.4], "1700 to 1800": [0.3, 0.054, 0.0, 0.02, 1.3], "1800 to 1900": [0.5, 0.061, 0.0, 0.02, 2.9], "1900 to 2000": [0.2, 0.064, 0.0, 0.02, 1.9]}}, "dielectric_response": {"method": "Perturbation theory in r²SCAN+rVV10 by our DFT code, on a shifted 2×2×2 mesh, with the ions' part from the harmonic modes at Γ. One soft mode can dominate that part in a cell, so these are medians over every cell.", "known_error": "These weren't themselves checked against measurements. In 356 oxide cells both constants were a median 2% above those of a method in VASP, whose static constant erred by about 25% against measured oxides. That one was 1.6 to 1.8 times too high for five of nine films with much La or Zr, and only 0.4 to 0.6 of the four highest measured constants, those of Nb₂O₅, SrTa₂O₆, LaLuO₃ and a bismuth borate.", "electronic_dielectric_constant": 3.71, "static_dielectric_constant": 15.1, "mean_born_charges_e": {"B": 2.07, "La": 4.06, "N": -2.37, "O": -2.08, "Si": 3.3}}, "notes_on_the_results": {"caution": ["In these cells, as last relaxed in r²SCAN+rVV10 by our DFT code, boron has only two neighbours within 2 Å at 17 of 140 sites. The learned potential's fast quench often leaves such atoms, which a real glass needn't have. In r²SCAN+rVV10, cells with them typically have a harmonic mode at 1,800 to 2,100 cm⁻¹, which cells without them lack."]}, "run_times": ["r²SCAN+rVV10 relaxation, perturbation theory with a field and Allen–Feldman sums in our DFT code, 6 runs (96 to 98 atoms): 398 to 661 s each on 16 vCPUs (AMD EPYC, Intel Xeon)."]}